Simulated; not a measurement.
{"formula": "MgZr2", "space_group": "I4/mmm", "property": "plasma frequency and Fermi velocity", "method": {"name": "r²SCAN", "program": "The DFT code and BoltzTraP2 26.3.1", "known_error": "In our tests on 28 metals, its plasma frequencies missed the measured ones by 13% in the median and were mostly too high, most of all in the magnets Fe and FeSn, at 1.7 and 2.6 times the measured."}, "notes": ["BoltzTraP2 interpolated the bands from 684 irreducible k-points. The sums over the Fermi surface are at 300 K, without spin–orbit coupling. The plasma frequency is Drude's, unscreened. All electrons are taken to have one mean free path λ, which isn't calculated. Correlations that make electrons heavier are left out."], "caution": "The crystal's structure or ground state is in some doubt; see the notes after the results.", "values": {"plasma_frequency_eV": 3.5, "rms_fermi_velocity_1e5_m_per_s": 3.72, "resistivity_times_mean_free_path_1e-16_ohm_m2": 17.1, "lowest_plasma_frequency_eV": 2.87, "highest_plasma_frequency_eV": 3.78, "resistivity_times_mean_free_path_along_best_axis_1e-16_ohm_m2": 14.3, "resistivity_times_mean_free_path_along_worst_axis_1e-16_ohm_m2": 28.2}, "structure": {"cell": {"a": 3.078, "c": 14.725}, "sites": [["Mg", "2a", 0, 0, 0], ["Zr", "4e", 0, 0, 0.3261]], "relaxed_in": "r²SCAN", "starting_structure": "a calculated one from the Alexandria database"}, "ground_state": {"method": "r²SCAN", "program": "dft", "energy_above_hull_meV_per_atom": 13, "magnetic_order": "none"}, "notes_on_the_results": {"notes": ["The plasma frequency is 3.78 eV in the ab plane and 2.87 along c, with a root mean square of 3.50. On their own k-mesh, these sums have 0.79 states per eV and atom at the Fermi level.", "The resistivity times λ is 14.3 × 10⁻¹⁶ Ω m² in the ab plane and 28.2 along c, with a harmonic mean of 17.1.", "The remaining notes are on the crystal's structure and ground state.", "Learned potentials relaxed some other structures of this formula and put them higher, and DFT didn't calculate them, so one may still be lower."]}, "run_times": {"this_property": ["r²SCAN single point with band energies, 5 runs (3 atoms, 675 k-points): from 6 s (bands at 264 k-points) to 10 s (bands at 684 k-points) on 4 vCPUs (AMD EPYC), summing to 41 s.", "BoltzTraP2, band interpolation and Boltzmann transport, 3 runs (3 atoms): from 6 s (3 bands, 108 irreducible k-points) to 7 s (4 bands, 684 irreducible k-points) on 4 vCPUs (Intel Xeon), summing to 19 s.", "Together these used 4.0 vCPU-minutes."]}}